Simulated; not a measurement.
{"formula": "CuAu2PS4", "space_group": "P1", "property": "spin–orbit splittings at the band edges", "method": {"name": "r²SCAN with spin–orbit coupling", "program": "dft", "known_error": "In our tests on 11 semiconductors with no atom heavier than tellurium, r²SCAN's split-off energies were typically 5% under the measured ones (in Carrier and Wei, arXiv:cond-mat/0403409), while its gaps are usually too narrow, and its spin splittings have had only one test against measurement (Sakano et al., arXiv:1205.3005)."}, "notes": ["The bands, and so the gap, were made self-consistent with spin–orbit coupling, with no atom moved.", "Coordinates of k are in the reciprocal axes of the conventional cell.", "The remaining notes are on the crystal's structure and ground state.", "r²SCAN puts Cu's and Ag's filled d levels too high, so such a compound's gap is typically 0.6 to 1.1 eV too narrow, and can close.", "With spin–orbit coupling a gap in r²SCAN is usually too narrow, so it needn't be nearer the real one than the gap without."], "structure": {"cell": {"a": 5.914, "b": 5.968, "c": 6.129, "alpha": 118.1, "beta": 116.71, "gamma": 90.58}, "sites": [["Cu", "1a", 0, 0, 0], ["Au", "1a", 0.4802, 0.6387, 0.9466], ["Au", "1a", 0.4966, 0.7229, 0.4809], ["P", "1a", 0.7648, 0.2374, 0.4895], ["S", "1a", 0.0365, 0.5904, 0.6863], ["S", "1a", 0.4127, 0.2654, 0.2027], ["S", "1a", 0.697, 0.1824, 0.7728], ["S", "1a", 0.9074, 0.936, 0.291]], "relaxed_in": "r²SCAN", "starting_structure": "a calculated one from the Alexandria database"}, "values": {"r²SCAN_gap_without_the_coupling_eV": 1.3, "r²SCAN_gap_with_the_coupling_eV": 1.18, "valence_top_at": "near k = (−0.48, 0.51, 0.01)", "conduction_bottom_at": "near k = (0.02, 0, −0.02)", "valence_spin_splitting_meV": 15, "valence_spin_splitting_coefficient_α_eV_Å": 0.19, "conduction_spin_splitting_meV": 25, "conduction_spin_splitting_coefficient_α_eV_Å": 0.53}, "ground_state": {"method": "r²SCAN", "program": "dft", "energy_above_hull_meV_per_atom": 57, "magnetic_order": "none"}, "notes_on_the_results": {"notes": ["Without the coupling, neither edge is a threefold level that lies clear of the other bands, so no split-off energy is given.", "Spins at the valence edge: the band's two branches lie 15 meV apart. The edge lies 0.042 Å⁻¹ from the zone-boundary point k = (0.5, −0.5, 0), where time reversal makes them meet, and 3.5 meV higher than the band there. Near that point they part by 2αk, with a linear coefficient α of 0.19 eV Å roughly along [3 1 1], 0.15 roughly along [0 1 1], and next to nothing at right angles to both. The spins mix Rashba's pattern with a radial one. Their component along any one axis makes up at most 60% of their squared length, with each direction of k weighted by its splitting squared. Rashba's pattern makes up 38% of the spins' squared length, with the same weights.", "Spins at the conduction edge: the band's two branches lie 25 meV apart. The edge lies 0.027 Å⁻¹ from Γ, where time reversal makes them meet, and 5.5 meV lower than the band there. Near Γ they part by 2αk, with a linear coefficient α of 0.53 eV Å roughly along [1 0 −3], 0.27 roughly along [1 3 2], and next to nothing at right angles to both. The spins mix Rashba's pattern with a radial one. Their component along any one axis makes up at most 79% of their squared length, with each direction of k weighted by its splitting squared. Rashba's pattern makes up 54% of the spins' squared length, with the same weights."]}, "run_times": {"this_property": ["r²SCAN+SOC single point with band energies (8 atoms, 4×4×4 k-mesh, with a search for the band edges over many further k-points): 40 s on 16 vCPUs (AMD EPYC)."]}}